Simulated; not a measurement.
{"formula": "Nb3Ni20B6", "space_group": "Fm-3m", "property": "orbital make-up of the electronic states", "method": {"name": "r²SCAN, with Löwdin's projections of the states", "program": "our DFT code", "known_error": "In our tests on 61 crystals, our DFT code and VASP agreed within 0.05 eV on a centre and 1 point on a share nine times in ten, but another choice of orbitals often changes a share by 10 to 60% of itself, and typically moves a centre by 0.1 eV, or by 0.3 for an early metal's d and 0.7 for a metal's p."}, "notes": ["Our DFT code projects the states on free atoms' orbitals, made orthogonal by Löwdin's method, and our own script averages over energy, so counts and shares are approximate.", "A shell's centre is the mean energy of the middle 80% of its filled states, over all its element's atoms, and its marks are the means around their 10% and 90% points. Its count includes its share of the bonds, so a formally empty shell has one too.", "Energies are from the Fermi level, and states are counted down to −12 eV, or −17 for Nb 4d and B 2p. A shell may have gaps between its marks, so its centre is a mean and needn't be a level. Weight in a distant band can pull a mark far out, and the centre too.", "Densities of states are of both spins, and are converged to about 5%, except beside narrow peaks and in dips. Those at the Fermi level are averaged over about 0.1 eV, so beside a steep edge they take in its tail.", "The rest of the states lies in shells that aren't named, such as most elements' outer s, or in no orbital, as between the atoms. Most metals' empty p shells aren't projected on, so their neighbours' counts and shares take in part of that weight."], "values": {"filled_shells": {"Nb 4d": {"electrons_per_atom": 4.3, "centre_eV": -3.38, "lower_mark_eV": -6.0, "upper_mark_eV": -0.9}, "Ni 3d": {"electrons_per_atom": 8.8, "centre_eV": -2.37, "lower_mark_eV": -4.4, "upper_mark_eV": -0.8}, "B 2p": {"electrons_per_atom": 2.8, "centre_eV": -4.81, "lower_mark_eV": -6.7, "upper_mark_eV": -2.1}}, "states_at_the_fermi_level_per_eV_per_atom": 0.67, "mean_states_per_eV_per_atom_in_ranges_from_the_fermi_level": {"−1.5 to 0 eV": 1.37, "−0.3 to 0 eV": 0.72, "0 to 0.3 eV": 0.46, "0 to 1.5 eV": 0.49}, "shares_at_the_fermi_level_percent": {"Ni 3d": 70, "Nb 4d": 11, "B 2p": 9, "the rest": 10}, "states_at_the_fermi_level_per_eV_per_atom_of_its_element": {"Nb 4d": 0.74, "Ni 3d": 0.69, "B 2p": 0.28}}, "structure": {"cell": {"a": 10.501}, "sites": [["Nb", "4a", 0, 0, 0], ["Nb", "8c", 0.25, 0.25, 0.25], ["Ni", "32f", 0.3843, 0.3843, 0.3843], ["Ni", "48h", 0, 0.1718, 0.1718], ["B", "24e", 0.2669, 0, 0]], "relaxed_in": "r²SCAN", "starting_structure": "a calculated one from the Materials Project"}, "ground_state": {"method": "r²SCAN", "program": "our DFT code", "energy_above_hull_meV_per_atom": 0, "magnetic_order": "none"}, "notes_on_the_results": {"notes": ["Within 1.5 eV of the Fermi level the density of states, per eV and atom and averaged over about 0.1 eV, is highest (2.28) at −1.35 eV. It stays above half of that from −1.93 to −0.58 eV, which reaches beyond those 1.5 eV. Within 1.5 eV of the Fermi level it is lowest (0.15) at +0.75 eV."]}, "run_times": {"this_property": ["Our DFT code, r²SCAN single point with density of states (29 atoms, 6×6×6 k-mesh, 11×11×11 k-mesh for the density of states): 47 s on 16 vCPUs (Intel Xeon)."]}}